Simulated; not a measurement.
{"formula": "K3YAc2O6", "space_group": "C2/m", "property": "Bader charges", "method": {"name": "r²SCAN, with Bader's analysis of the density", "program": "our DFT code", "known_error": "In our tests on over 100 crystals, our DFT code's and VASP's mean charges of an element differed by 0.01 e in the median, and by about 0.3 e at most, in perchlorates, where our DFT code's match a calculation with all the electrons."}, "notes": ["A Bader charge is not an oxidation state: in a salt it's usually smaller, and in an alloy it also counts how the atoms share the space.", "Our own script averages the atoms' charges, and gives any maximum of the density on a bond between two like atoms of a non-metal or metalloid to those atoms.", "The values leave out spin–orbit coupling.", "The remaining notes are on the crystal's structure and ground state.", "The gap in r²SCAN is typically 20 to 30% too narrow, by our tests.", "With spin–orbit coupling a gap in r²SCAN is usually too narrow, so it needn't be nearer the real one than the gap without."], "values": {"mean_charges_e": {"K": 0.81, "Y": 2.17, "Ac": 2.16, "O": -1.49}, "mean_basin_volumes_Å3": {"K": 20.1, "Y": 13.1, "Ac": 22.5, "O": 17.7}}, "structure": {"cell": {"a": 6.438, "b": 11.169, "c": 6.601, "beta": 108.82}, "sites": [["K", "2a", 0, 0, 0], ["K", "4g", 0, 0.3414, 0], ["Y", "2d", 0, 0.5, 0.5], ["Ac", "4h", 0, 0.1671, 0.5], ["O", "4i", 0.2528, 0, 0.692], ["O", "8j", 0.2191, 0.345, 0.6938]], "relaxed_in": "r²SCAN", "starting_structure": "a calculated one from the Alexandria database"}, "ground_state": {"method": "r²SCAN", "program": "our DFT code", "energy_above_hull_meV_per_atom": 18, "magnetic_order": "none"}, "run_times": {"this_property": ["Our DFT code, r²SCAN single point with Bader charges (12 atoms, 192 k-points): 60 s on 4 vCPUs (Intel Xeon)."]}}